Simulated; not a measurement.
{"formula": "SrGaAlTe4", "space_group": "P4/nbm", "property": "lattice thermal conductivity", "of": {"temperature_K": 300}, "method": {"name": "the phonons' Boltzmann equation with three-phonon, four-phonon and isotope scattering, and wave-like tunnelling between branches, on forces from r²SCAN+rVV10", "program": "The DFT code, phono3py 4.13 and FourPhonon 1.3, with our own scripts for the force constants", "known_error": "In our test of r²SCAN near 300 K on 44 crystals that are bonded in three dimensions, it lay typically 13% above single crystals' measured values and 50% above polycrystals', and one in ten was off by a factor of 2."}, "notes": ["The crystal is taken as perfectly ordered, and any mixing of its elements on one kind of site, as in a solid solution, would usually lower the conductivity, and greatly if their masses differ widely.", "The conductivity is a mean over directions, for the perfect lattice as it is at 0 K, whether or not that survives to this temperature.", "The force constants were fitted to the forces in 72 randomly displaced supercells, with Born charges found by perturbation theory with r²SCAN.", "The strongest bonds set the cubic forces' share, which says little of a loosely held atom.", "The carriers' medians are weighted by the heat that each mode carries, and that of the free path needn't be the product of the other two. These medians follow whichever modes still carry the heat, so more scattering can raise them.", "Branches are counted from the lowest at each wavevector.", "The phonons' mesh has 729 wavevectors, and a listed mode's share of the heat is that of all its equivalent wavevectors together. The modes nearest Γ also stand for the longer waves that the mesh misses, so their shares, and those of the lowest frequencies, depend on the mesh.", "Tunnelling between branches is in the conductivity, and is left out of the shares of the heat and of the medians.", "Wavevectors q are in the reciprocal axes of the conventional cell.", "The values leave out spin–orbit coupling.", "The remaining notes are on the crystal's structure and ground state.", "Without spin–orbit coupling, a narrow gap in r²SCAN+rVV10 of a compound of Sb, Te, Hg or Tl can be too wide as well as too narrow.", "With spin–orbit coupling a gap in r²SCAN+rVV10 is usually too narrow, so it needn't be nearer the real one than the gap without."], "values": {"conductivity_W_per_m_K": 1.8, "conductivity_by_axis_W_per_m_K": {"a": 1.5, "b": 1.5, "c": 2.6}, "isotopically_pure_conductivity_W_per_m_K": 1.9, "conductivity_in_100_nm_grains_W_per_m_K": 1.3, "conductivity_by_axis_within_one_100_nm_grain_W_per_m_K": {"a": 1.1, "b": 1.1, "c": 1.7}, "frequency_below_which_heat_is_carried_in_100_nm_grains_cm-1": {"50%": 40, "90%": 95}, "percent_of_heat_by_the_lowest_three_branches_in_100_nm_grains": 59, "lattice_thermal_diffusivity_mm2_per_s": 1.5, "isochoric_heat_capacity_MJ_per_m3_K": 1.21, "heat_carriers": {"median_free_path_nm": 36, "median_speed_km_per_s": 1.8, "median_lifetime_ps": 18, "percent_of_heat_capacity_that_carries_half_the_heat": 1.1}, "frequency_below_which_heat_is_carried_cm-1": {"50%": 32, "90%": 84}, "percent_of_heat_by_frequency_cm-1": {"0 to 20": 22, "20 to 40": 40, "40 to 60": 19, "60 to 80": 8, "80 to 100": 6, "100 to 120": 2, "over 120": 4}, "percent_of_heat_by_branch": {"1": 20, "2": 25, "3": 27, "4": 4, "5": 3, "6": 1, "7 to 42": 22}, "modes_that_carry_the_most_heat": [{"branch": 3, "at": "q = (0, 0, 1/9)", "equivalent_wavevectors": 2, "frequency_cm-1": 21, "speed_km_per_s": 3.7, "lifetime_ps": 100, "percent_of_heat": 4.3}, {"branch": 3, "at": "q = (1/9, 0, 1/9)", "equivalent_wavevectors": 8, "frequency_cm-1": 24, "speed_km_per_s": 3.4, "lifetime_ps": 40, "percent_of_heat": 4.2}, {"branch": 1, "at": "q = (1/9, 0, 0)", "equivalent_wavevectors": 4, "frequency_cm-1": 9, "speed_km_per_s": 1.9, "lifetime_ps": 180, "percent_of_heat": 3.0}, {"branch": 3, "at": "q = (1/9, 0, 0)", "equivalent_wavevectors": 4, "frequency_cm-1": 13, "speed_km_per_s": 2.9, "lifetime_ps": 59, "percent_of_heat": 2.2}, {"branch": 2, "at": "q = (1/9, 0, 1/9)", "equivalent_wavevectors": 8, "frequency_cm-1": 14, "speed_km_per_s": 1.9, "lifetime_ps": 60, "percent_of_heat": 2.1}, {"branch": 2, "at": "q = (1/9, 1/9, 1/9)", "equivalent_wavevectors": 8, "frequency_cm-1": 17, "speed_km_per_s": 2.0, "lifetime_ps": 62, "percent_of_heat": 2.0}, {"branch": 3, "at": "q = (1/9, 1/9, 1/9)", "equivalent_wavevectors": 8, "frequency_cm-1": 27, "speed_km_per_s": 3.1, "lifetime_ps": 25, "percent_of_heat": 1.9}, {"branch": 3, "at": "q = (1/9, 0, 2/9)", "equivalent_wavevectors": 8, "frequency_cm-1": 42, "speed_km_per_s": 3.1, "lifetime_ps": 28, "percent_of_heat": 1.9}], "heat_capacity_weighted_anharmonic_linewidth_percent_of_frequency": 1.3, "cubic_forces_at_classical_thermal_displacements_percent_of_harmonic": 19, "four_phonon_percent_of_heat_carrying_phonons_scattering": 8, "tunnelling_percent_of_conductivity": 4}, "structure": {"origin_choice": 2, "cell": {"a": 8.263, "c": 6.711}, "sites": [["Sr", "2a", 0.25, 0.25, 0], ["Ga", "2c", 0.75, 0.25, 0], ["Al", "2d", 0.75, 0.25, 0.5], ["Te", "8m", 0.076, 0.924, 0.2503]], "relaxed_in": "r²SCAN+rVV10", "starting_structure": "a calculated one, made by putting other elements into a structure from the Materials Project or the Crystallography Open Database and relaxing it with the learned potential PET-OMat"}, "ground_state": {"method": "r²SCAN+rVV10", "program": "dft", "energy_above_hull_meV_per_atom": 1, "magnetic_order": "none"}, "notes_on_the_results": {"notes": ["The conductivity would be 10% higher without four-phonon scattering, and unchanged in the relaxation-time approximation.", "Our own correction for the longest sound waves, which phono3py's mesh samples poorly, gives 11% of the conductivity.", "The grains' walls are taken to scatter every phonon. The conductivity in grains includes 0.08 W/(m K) of tunnelling, which was calculated again with the walls' scattering added to the modes' widths. The values by axis within one grain include tunnelling.", "Tunnelling isn't calculated again for the mean values without four-phonon scattering and with one isotope of each element, but is held at 0.08 W/(m K).", "By the fitted force constants, the lowest optical mode at Γ is 43 cm⁻¹, with 50% of its kinetic energy on Sr and 50% on Te; and the lowest mode of the waves that double the cell, at Z, is 35 cm⁻¹, moving the atoms mostly perpendicular to c, with 68% of its kinetic energy on Te, 20% on Sr and 12% on Ga. Under 40 cm⁻¹ the fit can be off by tens of cm⁻¹, and can hide a weak instability. A mode can be low because its atoms are heavy, so these shares needn't show which atom is held most loosely.", "A separate calculation of its harmonic spectrum, by frozen waves, found no imaginary mode at its own wavevectors."]}, "run_times": {"this_property": ["Drawing of randomly displaced supercells: 1 s on 4 vCPUs (Intel Xeon).", "r²SCAN+rVV10 single point, 76 runs: from 10 s (42 atoms, 4 k-points) to 43 s (70 atoms, 6 k-points) on 16 vCPUs, summing to 24 min.", "r²SCAN DFPT permittivity and Born charges with their ground state (14 atoms, 54 k-points, 250-point k-mesh for the density and further k-points of its own for the field's response): 87 s on 16 vCPUs (AMD EPYC).", "phono3py and FourPhonon, phonon Boltzmann transport with three-phonon scattering and randomly sampled four-phonon processes, after a fit of force constants to given forces (14 atoms, 729 three-phonon q-points): 4.1 min on 16 vCPUs (AMD EPYC).", "Together these used 7.9 vCPU-hours."]}}